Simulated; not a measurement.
{"formula": "YbFeNiGe2", "space_group": "I-4m2", "property": "electric field gradients and quadrupole couplings", "method": {"name": "r²SCAN", "program": "our DFT code", "known_error": "In our tests on 74 crystals, none a known magnet or with a U, 83 quadrupole couplings lay typically 10% from the measured ones, but small ones can be far off, and in four salts with nearly degenerate d orbitals Fe's Mössbauer splittings were mostly 1.6 to 3 times too large."}, "notes": ["The gradients are for atoms at rest. Vzz is the tensor's principal value of largest size. A coupling is the size of eQVzz/h, for the isotope's tabulated quadrupole moment Q (Stone, IAEA, INDC(NDS)-0833, 2021).", "Spin–orbit coupling is left out, which can move the gradients at and beside Yb. In our tests it moved some heavy elements' by next to nothing, and Bi's in Bi₂Se₃ by over half.", "The gradient at Ni is less sure than the known error says. In our repeats of gradients over 0.3 × 10²¹ V/m² that passed our other checks, our DFT code's and VASP's sizes differed by over a quarter at 17 of 48 sites of Ni and 12 of 44 of Ir, against 4% of all others.", "The gradients are those of the magnetic state, whose order, uneven filling of the orbitals or slight distortion can give a site a gradient or an asymmetry that the structure's symmetry forbids. Where it makes a site's atoms differ, the largest is given. An NQR line leaves out the hyperfine field of that order, which would split it.", "The remaining notes are on the crystal's structure and ground state.", "r²SCAN binds trivalent Yb too weakly, by about 0.6 eV for each Yb atom beyond its usual error, and divalent YbCl₂ by 0.4, in our tests against measurement. It also puts Yb's filled 4f levels too high, which narrows the gap of a compound of divalent Yb or closes it. r²SCAN puts the magnetic metals Cr, Fe and Co too low in energy beside many of their compounds, so one that has been made can seem unstable, most of all where that element is among its competing phases.", "r²SCAN can give a metal moments that are too large, or that the real one lacks, and can choose the wrong order."], "caution": "Some of these results are doubtful; see the notes after them.", "structure": {"cell": {"a": 4.008, "c": 10.163}, "sites": [["Yb", "2a", 0, 0, 0], ["Fe", "2c", 0, 0.5, 0.25], ["Ni", "2d", 0, 0.5, 0.75], ["Ge", "4e", 0, 0, 0.375]], "relaxed_in": "r²SCAN", "starting_structure": "a calculated one from the Open Quantum Materials Database"}, "values": {"sites": {"Yb": {"Vzz_1e21_V_per_m2": null}, "Fe": {"Vzz_1e21_V_per_m2": -1.43, "asymmetry": 0.64}, "Ni": {"Vzz_1e21_V_per_m2": 0.4, "asymmetry": 0.91, "isotope": "61Ni", "quadrupole_coupling_size_MHz": 1.58, "highest_NQR_line_MHz": 0.895}, "Ge": {"Vzz_1e21_V_per_m2": 7.78, "asymmetry": 0.76, "Vzz_axis": "along c (towards a neighbouring Ge)", "isotope": "73Ge", "quadrupole_coupling_size_MHz": 36.9, "highest_NQR_line_MHz": 5.85}}}, "ground_state": {"method": "r²SCAN", "program": "our DFT code", "energy_above_hull_meV_per_atom": 41, "magnetic_order": "antiferromagnetic"}, "notes_on_the_results": {"notes": ["In 10²¹ V/m², Vzz comes out as −4.38 (asymmetry 0.03) at Yb. That isn't given as a value, since the f shell may be partly filled, and this calculation can't be relied on for which of its orbitals are filled.", "By Löwdin's projections, Ge's p orbital along the axis of Vzz holds 0.94 electrons, and the two across it 1.12 each on average. These counts move charge from anions to cations, so they compare only between sites with like neighbours, and to about 0.03 electron. In our tests an imbalance of under 0.2 electron followed the gradient poorly.", "At Fe and Ni, a coarser mesh of k-points may change the gradient by up to a quarter, or by 0.04 × 10²¹ V/m² where it is small.", "Where the asymmetry is near 1, Vzz's sign and axis say little.", "The remaining notes are on the crystal's structure and ground state.", "In its magnetic order, a distortion strains the crystal by up to 0.3%, which is averaged out in the structure that is given.", "Spin–orbit coupling takes the ground state's density of states at the Fermi level from 0.92 to 1.62 per eV per atom. So large a change may come from a sharp peak, and is then unreliable."]}, "run_times": {"this_property": ["Our DFT code, r²SCAN single point with electric field gradients, 2 runs (10 atoms, spin-polarised): 3.8 min (2,400 k-points) and 4.7 min (1,152 k-points) on 16 vCPUs.", "Our DFT code, r²SCAN single point (10 atoms, 560 k-points, spin-polarised): 3.2 min on 16 vCPUs (Intel Xeon).", "Together these used 3.1 vCPU-hours."]}}